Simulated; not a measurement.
{"formula": "Tl2BaThSe4", "space_group": "P2/m", "property": "electric field gradients and quadrupole couplings", "method": {"name": "r²SCAN+rVV10", "program": "dft", "known_error": "In our tests on 74 crystals, 83 quadrupole couplings of various elements lay typically 10% from the measured ones, and within 25% four times in five, though small ones can be far off."}, "notes": ["The gradients are for atoms at rest. Vzz is the tensor's principal value of largest size. A coupling is the size of eQVzz/h, for the isotope's tabulated quadrupole moment Q (Stone, IAEA, INDC(NDS)-0833, 2021). A site's number counts its element's sites in the structure's order.", "Spin–orbit coupling is left out, which can move the gradients at and beside Tl and Th. In our tests it moved some heavy elements' by next to nothing, and Bi's in Bi₂Se₃ by over half.", "We haven't compared a gradient at Tl1, Tl2 and Th with measurement, so the known error doesn't cover it.", "The remaining notes are on the crystal's structure and ground state.", "The gap in r²SCAN+rVV10 is typically 20 to 30% too narrow, by our tests.", "With spin–orbit coupling a gap in r²SCAN+rVV10 is usually too narrow, so it needn't be nearer the real one than the gap without."], "caution": "Some of these results are doubtful; see the notes after them.", "structure": {"cell": {"a": 7.858, "b": 4.441, "c": 7.979, "beta": 108.6}, "sites": [["Tl", "1a", 0, 0, 0], ["Tl", "1e", 0.5, 0.5, 0], ["Ba", "1f", 0, 0.5, 0.5], ["Th", "1g", 0.5, 0, 0.5], ["Se", "2m", 0.2731, 0, 0.7202], ["Se", "2n", 0.2857, 0.5, 0.2853]], "relaxed_in": "r²SCAN+rVV10", "starting_structure": "a calculated one from the Alexandria database"}, "values": {"sites": {"Tl1": {"Vzz_1e21_V_per_m2": -2.9, "asymmetry": 0.72}, "Tl2": {"Vzz_1e21_V_per_m2": -4.56, "asymmetry": 0.88}, "Ba": {"Vzz_1e21_V_per_m2": 6.59, "asymmetry": 0.93, "Vzz_axis": "along c", "isotope": "137Ba", "quadrupole_coupling_size_MHz": 37.6, "highest_NQR_line_MHz": 21.3}, "Th": {"Vzz_1e21_V_per_m2": -17.6, "asymmetry": 0.99, "isotope": "229Th", "quadrupole_coupling_size_MHz": 1320, "highest_NQR_line_MHz": 350}, "Se1": {"Vzz_1e21_V_per_m2": 2.91, "asymmetry": 0.45}, "Se2": {"Vzz_1e21_V_per_m2": -4.19, "asymmetry": 0.32}}}, "ground_state": {"method": "r²SCAN+rVV10", "program": "dft", "energy_above_hull_meV_per_atom": 53, "magnetic_order": "none"}, "notes_on_the_results": {"notes": ["Where the asymmetry is near 1, Vzz's sign and axis say little."]}, "run_times": {"this_property": ["r²SCAN+rVV10 single point with electric field gradients (8 atoms, 144 k-points): 40 s on 4 vCPUs (Intel Xeon)."]}}